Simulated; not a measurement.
{"series": "V on Zn's site in different crystals, at a charge of +1, as a scatterer of heat", "what_changes": "the host, in order of its own conductivity", "about": "These values are gathered from the members' own records, and the series may have further members that aren't given here. A pair of members is compared in the methods that have both. The methods disagree on it if two put it in opposite orders, each by more than any stated margin, and it's otherwise too close to tell if one is within that margin. Signs are counted likewise. A percentage is null where the mean size is within the margin. Agreement between methods doesn't show that they're right.", "quantities": [{"quantity": "the thermal resistivity that 1e20 defects per cm³ add at 300 K, in m K/kW", "methods_and_checks": ["Each value is from VASP's force constants in that method, our T-matrix for one defect, and phono3py's Boltzmann equation, with our own sum over the three lowest branches. HSE06 and PBEsol take part of their force constants from r²SCAN, so the three aren't independent. Scattering by free carriers is left out, and for dopants that give them the measured added resistivity is typically four times r²SCAN's. For other impurities r²SCAN's is typically off by a factor of 1.6, either way. Both missed our pass mark of 1.5. Defects nearly always lower the conductivity, so the tally of signs says little here."], "members": [{"member": "ordered InGaZnO4", "r²SCAN": 2.06, "HSE06": 1.9}, {"member": "ZnO", "r²SCAN": 2.34, "HSE06": 1.88}], "agreement": {"HSE06 against r²SCAN": {"on_each_member's_sign": {"agree": 2, "disagree": 0}, "on_each_pair's_order": {"agree": 0, "disagree": 1}, "mean_difference": -0.31, "mean_absolute_difference_as_percent_of_the_mean_size": 14.1, "mean_absolute_difference_in_changes_between_members_as_percent_of_their_mean_size": 107.1}}}, {"quantity": "the fall in the conductivity, as a mean over directions, at 300 K with 1e20 defects per cm³, in per cent", "methods_and_checks": ["Each value is from VASP's force constants in that method, our T-matrix for one defect, and phono3py's Boltzmann equation, with our own sum over the three lowest branches. HSE06 and PBEsol take part of their force constants from r²SCAN, so the three aren't independent. Scattering by free carriers is left out, and for dopants that give them the measured added resistivity is typically four times r²SCAN's. For other impurities r²SCAN's is typically off by a factor of 1.6, either way. Both missed our pass mark of 1.5. Defects nearly always lower the conductivity, so the tally of signs says little here."], "members": [{"member": "ordered InGaZnO4", "r²SCAN": 4.8, "HSE06": 4.6}, {"member": "ZnO", "r²SCAN": 9.7, "HSE06": 8.8}], "agreement": {"margin": 1.0, "HSE06 against r²SCAN": {"on_each_member's_sign": {"agree": 2, "disagree": 0}, "on_each_pair's_order": {"agree": 1, "disagree": 0}, "mean_difference": -0.55, "mean_absolute_difference_as_percent_of_the_mean_size": 7.6, "mean_absolute_difference_in_changes_between_members_as_percent_of_their_mean_size": 14.3}}}, {"quantity": "the guest's mean stiffness against being moved alone, as a change in per cent from that of the atom that it replaces", "methods_and_checks": ["Each value is from VASP's force constants in that method, our T-matrix for one defect, and phono3py's Boltzmann equation, with our own sum over the three lowest branches. HSE06 and PBEsol take part of their force constants from r²SCAN, so the three aren't independent. Scattering by free carriers is left out, and for dopants that give them the measured added resistivity is typically four times r²SCAN's. For other impurities r²SCAN's is typically off by a factor of 1.6, either way. Both missed our pass mark of 1.5."], "members": [{"member": "ordered InGaZnO4", "r²SCAN": 100.0, "HSE06": 100.0}, {"member": "ZnO", "r²SCAN": 72.0, "HSE06": 79.0}], "agreement": {"margin": 2.0, "HSE06 against r²SCAN": {"on_each_member's_sign": {"agree": 2, "disagree": 0}, "on_each_pair's_order": {"agree": 1, "disagree": 0}, "mean_difference": 3.5, "mean_absolute_difference_as_percent_of_the_mean_size": 4.1, "mean_absolute_difference_in_changes_between_members_as_percent_of_their_mean_size": 25.0}}}]}